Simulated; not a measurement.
{"title": "Diffusion of Ta through RuTi, by Ti vacancies", "series": ["Guests in RuTi, on the Ti site", "Ta in intermetallic compounds, on a host atom's site"], "method": "Plane-wave PAW DFT in our DFT code, in a neutral periodic cell of the ideal crystal, of fixed size, at 0 K, with no zero-point energy or spin–orbit coupling. The learned potential PET-OMat-S 1.0 proposed starting structures, and gives none of the values. r²SCAN relaxed them with quicker settings: a 2×2×2 k-mesh, a smearing of 0.2 eV, coarser grids, larger cores for a host's late metals, and plane waves that fade out around 390 eV. r²SCAN's energies are single points at those structures, on a 5×5×5 mesh (interpolated from a coarser one) with that cutoff at 450 eV and a search for lower electronic and magnetic states, and are extrapolated from a smearing of 0.1 eV to none. PBEsol, RPBE and optB86b-vdW gave single points on the coarse mesh, with spin only where r²SCAN has moments and with those structures stretched to each one's own lattice, and take r²SCAN's correction for the mesh. Tantalum has 13 valence electrons.", "search": "The potential found 10 forms and tried 44 paths between them. r²SCAN then made 15 relaxations, screened the saddles that could matter by single points, and made 5 climbing-image elastic bands, from bent starts. No saddle's vibrations were calculated. The search allows one vacancy, within 5.6 Å of the guest, and at most one host atom on a wrong site, so it leaves out clusters of vacancies. This is diffusion through the perfect lattice, while in a real film grain boundaries are often much faster.", "definitions": "The migration barrier is the highest saddle of the lowest path found on which the guest can travel without end, over the defect's lowest form. The pair has to travel as a whole, so the vacancy must also get round the guest, or leave it and come back. A binding energy is positive where the two attract. The activation energies are the highest saddle over the lone guest on its site, with and without the cost of making the vacancy, and hold at low temperature while few guests are paired. But where a vacancy costs less than the binding energy, most guests on these sites are paired in equilibrium, so the one with equilibrium vacancies counts from the pair, and equals the migration barrier. Clusters aren't allowed for. A guest that prefers another sort of site has to pay that difference too. A removed host atom goes to a reservoir at either of two limits. Each is where the host meets that pure element (hexagonal close-packed Ru; hexagonal close-packed Ti) or, if that comes first, where the other element's vacancies cost nothing. Each method has its own limits, which are named as in r²SCAN. These are outer bounds, which ignore antisites, the host's other compounds and any that the guest would form. A relaxation volume is by how much the defect would swell a free crystal, and directions are on the conventional cell's three axes.", "known_errors": "Against measurements, the main method's activation energies with equilibrium vacancies, taken at a pure element's chemical potential or midway between the two and not at these records' narrower limits, were 51% off on average (2.25 eV, and at worst 101% too high, for Mo in MoSi₂) for 10 cases in TiC, ZrC, NbC, NiAl, MoSi₂, TiSi₂, CoSi₂ and TiN, and 9 were too high. That misses our mark for the values. The other functionals erred alike. The cell's size and the search's limits explain a part. The rest, which wasn't tested, is probably that real samples are off stoichiometry, and diffuse by clusters of defects or along boundaries. So diffusion in a real film may be many decades faster. The barrier wasn't checked apart from the other terms. In tests, a final mesh 1.6 times as dense moved 9 barriers by 0.01 eV on average (0.4% of their size, and 0.03 eV at most), and 21 vacancies' formation energies by 0.03 eV on average (1.4% of their size, and 0.13 eV at most). Cells of twice the size moved 14 barriers by 0.09 eV on average (3.0% of their size, and 0.39 eV at most), and 12 vacancies' formation energies by 0.07 eV on average (2.3% of their size, and 0.29 eV at most). VASP in our DFT code's place moved 7 barriers by 0.01 eV on average (0.3% of their size, and 0.02 eV at most), and 4 vacancies' formation energies by 0.01 eV on average (0.3% of their size, and 0.02 eV at most). The search can miss a lower path or form. Of 53 routes that a test searched again, twice as hard and with other potentials, 4 ended with a saddle or a resting form over 0.1 eV lower, and 2 with one that much higher, by up to 23% of the barrier. Binding energies are less sure in proportion. The denser mesh moved 7 of them by 0.03 eV on average (9% of their size, and 0.06 eV at most), and the larger cells moved 10 by 0.04 eV (10%, and 0.14 eV at most).", "host": {"name": "RuTi", "structure": "CsCl type", "space_group": "Pm-3m (221)", "r²SCAN lattice constants, Å": [3.066, 3.066, 3.066], "r²SCAN bulk modulus, GPa": 229, "supercell": "108 sites, at least 13.01 Å from their images", "formation energy, eV per atom": {"r²SCAN": -0.85, "PBEsol": -0.75, "RPBE": -0.74, "optB86b-vdW": -0.76}, "r²SCAN mean Bader charges, e": {"Ru": -1.45, "Ti": 1.45}, "r²SCAN chemical potentials, in eV from the pure elements'": {"Ru-rich": {"Ru": 0.0, "Ti": -1.7}, "Ti-rich": {"Ru": -1.7, "Ti": 0.0}}}, "values": {"migration barrier, eV": {"r²SCAN": 3.46, "PBEsol": 3.41, "RPBE": 3.19, "optB86b-vdW": 3.3}, "vacancy's formation energy, eV": {"against pure Ti": {"r²SCAN": 3.86, "PBEsol": 3.66, "RPBE": 3.38, "optB86b-vdW": 3.44}, "Ru-rich": {"r²SCAN": 2.16, "PBEsol": 2.15, "RPBE": 1.9, "optB86b-vdW": 1.91}, "Ti-rich": {"r²SCAN": 3.86, "PBEsol": 3.66, "RPBE": 3.38, "optB86b-vdW": 3.44}}, "activation energy with equilibrium vacancies, eV": {"Ru-rich": {"r²SCAN": 5.4, "PBEsol": 5.4, "RPBE": 4.93, "optB86b-vdW": 5.06}, "Ti-rich": {"r²SCAN": 7.1, "PBEsol": 6.91, "RPBE": 6.41, "optB86b-vdW": 6.59}}, "binding energy of the lowest pair, eV": {"r²SCAN": 0.22, "PBEsol": 0.16, "RPBE": 0.16, "optB86b-vdW": 0.15}, "activation energy at a fixed concentration of vacancies, eV": {"r²SCAN": 3.24, "PBEsol": 3.24, "RPBE": 3.03, "optB86b-vdW": 3.15}, "r²SCAN binding energy of a pair 5.31 Å apart, eV": 0.12, "the path's highest hop that moves the guest": {"in which": "the guest moves 2.88 Å", "its top over the lowest pair, eV": {"r²SCAN": 3.46, "PBEsol": 3.41, "RPBE": 3.19, "optB86b-vdW": 3.3}}, "directions": "That barrier is for travel in all three dimensions.", "agreement": "r²SCAN, PBEsol, RPBE and optB86b-vdW put the migration barrier from 3.19 to 3.46 eV, a spread of 8% of r²SCAN's value."}, "rates": {"about": "Each is log₁₀ of a rate in s⁻¹, as ν exp(−E/kT) with that functional's energy. ν is 3.3 THz, the frequency in a sine-shaped well of the limiting hop's r²SCAN height, length and mass. That leaves out the entropy and the number of equivalent hops, which can add two or more decades, and an error of 0.1 eV is 0.75 decades at 400 °C.", "one pair's passages over the highest saddle": {"100 °C": {"r²SCAN": -34.2, "PBEsol": -33.5, "RPBE": -30.5, "optB86b-vdW": -32.0}, "400 °C": {"r²SCAN": -13.4, "PBEsol": -13.0, "RPBE": -11.3, "optB86b-vdW": -12.2}, "800 °C": {"r²SCAN": -3.7, "PBEsol": -3.5, "RPBE": -2.4, "optB86b-vdW": -3.0}}}, "the lowest form, in r²SCAN": {"form": "The guest is on a site of Ti, 0.1 Å from its centre. Empty site: Ti (3.0 Å from the guest).", "guest's nearest atoms' distances, Å": {"Ru": [2.62, 2.62, 2.62, 2.62, 2.71, 2.71, 2.71, 2.71], "Ti": [3.08, 3.08, 3.08, 3.08, 3.16]}, "guest's Bader charge, e": 1.21, "guest's Bader volume, Å³": 13.5, "guest's moment, μB": 0.0, "relaxation volume, Å³": -3.7, "atoms around the guest (x y z from it, Å)": "Ru -1.55 -1.43 -1.55; Ru -1.55 -1.43 1.55; Ru 1.55 -1.43 1.55; Ru 1.55 -1.43 -1.55; Ru -1.53 1.63 -1.53; Ru -1.53 1.63 1.53; Ru 1.53 1.63 -1.53; Ru 1.53 1.63 1.53; Ti 0.00 0.08 -3.08; Ti -3.08 0.08 0.00; Ti 0.00 0.08 3.08; Ti 3.08 0.08 0.00; Ti 0.00 3.16 0.00"}, "the highest saddle, in r²SCAN": {"on a hop in which": "the guest moves 2.88 Å", "guest's nearest atoms' distances, Å": {"Ru": [2.41, 2.41, 2.41, 2.41]}, "guest's Bader charge, e": 1.18, "guest's Bader volume, Å³": 16.0, "guest's moment, μB": 0.0, "relaxation volume, Å³": 1.7, "atoms around the guest (x y z from it, Å)": "Ru 1.71 0.00 1.70; Ru -1.71 0.00 1.70; Ru 1.70 0.00 -1.71; Ru -1.71 0.00 -1.71; Ti 0.00 1.54 3.02; Ti 0.00 -1.54 3.02; Ti 3.02 1.54 0.00; Ti 3.02 -1.54 0.00; Ti -3.02 -1.54 0.00; Ti -3.02 1.54 0.00; Ti 0.00 -1.55 -3.02; Ti 0.00 1.55 -3.02"}, "path": {"about": "Energies here are r²SCAN's with the quicker settings, over form A, which is the lowest with the final ones. These hops can be repeated without end, and each round advances the guest by 2.17 Å along [1 1 0] on average.", "forms": {"A": {"energy, eV": 0.0, "form": "The guest is on a site of Ti, 0.1 Å from its centre. Empty site: Ti (3.0 Å from the guest)."}, "B": {"energy, eV": 0.1, "form": "The guest is on a site of Ti, 0.02 Å from its centre. Empty site: Ti (4.3 Å from the guest)."}}, "hops": [{"from": "A", "to": "B", "in which": "an atom of Ti moves 2.88 Å", "top, eV": 2.68}, {"from": "B", "to": "A", "in which": "an atom of Ti moves 2.88 Å", "top, eV": 2.68}, {"from": "A", "to": "A", "in which": "the guest moves 2.88 Å", "top, eV": 3.46}]}, "run_times": ["r²SCAN relaxation of the perfect supercell, in our DFT code (108 atoms): 68 s on 16 vCPUs (AMD EPYC).", "r²SCAN single points at the full cutoff, on the fine mesh with a search for lower electronic states, and on the coarse mesh, in our DFT code, 2 runs (107 to 108 atoms): 961 to 984 s each on 16 vCPUs (AMD EPYC).", "single points in PBEsol, RPBE, optB86b-vdW, in our DFT code, 2 runs (107 to 108 atoms): 192 to 217 s each on 8 vCPUs (AMD EPYC).", "relaxations of a reference crystal or molecule in each functional, in our DFT code, 8 runs (1 to 2 atoms): 5 to 13 s each on 8 vCPUs (AMD EPYC).", "a search for forms and paths with the learned potential PET-OMat-S 1.0, which only proposes structures (107 atoms): 641 s on 8 vCPUs (AMD EPYC).", "a stretch of the search for the lowest path, which is many r²SCAN relaxations and elastic bands, in our DFT code (107 atoms): 209 s on one H100.", "r²SCAN single points at the full cutoff, on the fine mesh with a search for lower electronic states, and on the coarse mesh, in our DFT code, 4 runs (107 to 108 atoms): 40 to 45 s each on one H100.", "single points in PBEsol, RPBE, optB86b-vdW, in our DFT code, 2 runs (107 to 108 atoms): 11 to 24 s each on one H100.", "a search for single sites' forms with the learned potential PET-OMat-S 1.0, which only proposes structures, 2 runs (107 to 108 atoms): 32 to 243 s each on 4 vCPUs (AMD EPYC, Intel Xeon).", "r²SCAN relaxations of one site, in our DFT code, 2 runs (107 to 108 atoms): 157 to 279 s each on 8 vCPUs (AMD EPYC, Intel Xeon 6975P-C)."]}